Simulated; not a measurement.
{"formula": "Li4Dy3BiS8", "space_group": "R-3m", "property": "orbital make-up of the electronic states", "method": {"name": "r²SCAN, with Löwdin's projections of the states", "program": "our DFT code", "known_error": "In our tests on 61 crystals, our DFT code and VASP agreed within 0.05 eV on a centre and 1 point on a share nine times in ten, but another choice of orbitals often changes a share by 10 to 60% of itself, and typically moves a centre by 0.1 eV, or by 0.3 for an early metal's d and 0.7 for a metal's p."}, "notes": ["Our DFT code projects the states on free atoms' orbitals, made orthogonal by Löwdin's method, and our own script averages over energy, so counts and shares are approximate.", "A shell's centre is the mean energy of the middle 80% of its filled states, over all its element's atoms, and its marks are the means around their 10% and 90% points. Its count includes its share of the bonds, so a formally empty shell has one too.", "Energies are from the valence-band top, and states are counted down to −17 eV. A shell may have gaps between its marks, so its centre is a mean and needn't be a level. Weight in a distant band can pull a mark far out, and the centre too.", "The shares of the highest filled and the lowest empty state are means over any states that are degenerate with them. Those within 0.3 eV can differ, since a flatter band nearby can outweigh that state.", "The rest of the states lies in shells that aren't named, such as most elements' outer s, or in no orbital, as between the atoms. Most metals' empty p shells aren't projected on, so their neighbours' counts and shares take in part of that weight.", "The d shell of Dy is wide enough to take in part of the neighbours' states, so its weight in the filled states can be too high.", "These states are calculated without spin–orbit coupling, which would split Bi 6p.", "The remaining notes are on the crystal's structure and ground state.", "Dy is calculated as trivalent, with its 4f electrons held in the core, so their moment and levels are left out. Its PAW file is pslibrary's, regenerated with an added f projector that was set by agreement with VASP.", "Without spin–orbit coupling, the gap in r²SCAN of a compound of Pb, Bi or Po can be far wider than the real one, as it is in PbTe and Bi₂Te₃.", "With spin–orbit coupling a gap in r²SCAN is usually too narrow, so it needn't be nearer the real one than the gap without.", "The ground state's values with spin–orbit coupling are our DFT code's without it, plus the changes that VASP finds in r²SCAN, since our DFT code can't add it with our PAW files that hold 4f electrons in the core."], "caution": "The crystal's structure or ground state is in some doubt; see the notes after the results.", "structure": {"cell": {"a": 7.851, "c": 18.594}, "sites": [["Li", "3a", 0, 0, 0], ["Li", "9e", 0.5, 0, 0], ["Dy", "9d", 0.5, 0, 0.5], ["Bi", "3b", 0, 0, 0.5], ["S", "6c", 0, 0, 0.2493], ["S", "18h", 0.1635, 0.8365, 0.0824]], "relaxed_in": "r²SCAN", "starting_structure": "a calculated one from the Alexandria database"}, "values": {"filled_shells": {"Dy 5d": {"electrons_per_atom": 1.8, "centre_eV": null, "lower_mark_eV": null, "upper_mark_eV": -1.3}, "Bi 6s": {"electrons_per_atom": 2.0, "centre_eV": -9.46, "lower_mark_eV": -13.1, "upper_mark_eV": -0.9}, "Bi 6p": {"electrons_per_atom": 2.1, "centre_eV": null, "lower_mark_eV": null, "upper_mark_eV": -2.3}, "S 3p": {"electrons_per_atom": 4.9, "centre_eV": -2.01, "lower_mark_eV": -3.6, "upper_mark_eV": -0.8}}, "shares_within_0.3_eV_of_the_valence_band_top_percent": {"S 3p": 75, "Bi 6s": 14, "Dy 5d": 8, "Bi 6p": 1, "the rest": 2}, "shares_within_0.3_eV_of_the_conduction_band_bottom_percent": {"Dy 5d": 81, "S 3p": 8, "the rest": 11}, "shares_of_the_highest_filled_state_percent": {"S 3p": 77, "Bi 6s": 15, "Dy 5d": 7, "the rest": 1}, "shares_of_the_lowest_empty_state_percent": {"Dy 5d": 84, "S 3p": 7, "the rest": 9}}, "ground_state": {"method": "r²SCAN", "program": "our DFT code", "energy_above_hull_meV_per_atom": 3, "magnetic_order_without_4f_moments": "none"}, "notes_on_the_results": {"notes": ["Part of Dy 5d lies far down, among the s bands, which pull its lower mark down to −11.8 eV, and can pull its centre too, which comes out at −3.55 eV, so neither is given as a value.", "Part of Bi 6p lies far down, among the s bands, which pull its lower mark down to −11.9 eV, and can pull its centre too, which comes out at −4.55 eV, so neither is given as a value.", "The remaining notes are on the crystal's structure and ground state.", "The ground state's band edges weren't searched for again with spin–orbit coupling, so its gap with that may be too wide."]}, "run_times": {"this_property": ["Our DFT code, r²SCAN single point with density of states (16 atoms, 4×4×4 k-mesh, 9×9×9 k-mesh for the density of states): 24 s on 16 vCPUs (Intel Xeon)."]}}